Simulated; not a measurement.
{"formula": "Zn3CoO4", "space_group": "Pmn2_1", "property": "relaxed structure and formation energy", "method": {"name": "r²SCAN+U (U = 2.3 eV on Co)", "program": "dft", "known_error": "On oxides and halides with a U in our tests, it missed measured formation enthalpies by 0.03 eV per atom and volumes by 1% on average. Its competing phases and elements may have used any of our builds. Put on one zero, their energies agreed within 0.13 meV per atom in nine of ten, but about one magnetic run in fifty ended in another state."}, "notes": ["A learned potential took the relaxation's first steps, and DFT finished it. No distortion of lower symmetry was looked for, except any that an order of spins or orbitals brings, so the crystal may be unstable against one.", "The hull is built from a list of measured and predicted phases of these elements, in the same method. Most of those were relaxed by a learned potential and then loosely by DFT, which in a few left the potential's cell as it was.", "The energies of the metals with a U, and of O₂, F₂ and Cl₂, each have a shift that is fitted to measured formation enthalpies.", "A label such as Zn1 counts that element's sites, in the structure's order.", "The formation energy is relative to hcp Zn, Co's fitted energy and O₂'s fitted energy.", "Our list of phases has no other structure of this formula, so none was compared.", "Its gap is called direct or indirect in the zone of the magnetic cell, which is twice as large as the crystal's primitive cell and folds its bands.", "In our tests on oxides, the gap in r²SCAN with a U missed measured ones by 0.5 eV on average, and was about as often too wide as too narrow.", "r²SCAN+U can choose the wrong magnetic order, or give one to a crystal that really has none."], "caution": "Some of these results are doubtful; see the notes after them.", "values": {"formation_energy_eV_per_atom": -1.586, "energy_above_hull_meV_per_atom": 5, "band_gap_eV": 1.22, "gap_is_direct": false, "least_direct_gap_eV": 1.32, "density_g_per_cm3": 5.58, "volume_Å3_per_atom": 11.87, "magnetic_order": "antiferromagnetic", "kind_of_order_is_decided_in_this_method": true, "net_moment_μB_per_formula_unit": 0.0, "dimensions_of_bonding": 3, "is_polar": true, "nearest_neighbours_Å": {"Zn–O": 1.97, "Co–O": 1.99}, "neighbours": {"Zn1": "4 O (3 at 1.97 and 1 at 1.98 Å) [ZnO₄ tetrahedron]", "Zn2": "4 O (3 at 1.97 and 1 at 1.98 Å) [ZnO₄ tetrahedron]", "Co": "4 O (3 at 1.99 and 1 at 2.00 Å) [CoO₄ tetrahedron]", "O1": "3 Zn (2 at 1.97 and 1 at 1.98 Å) and 1 Co at 1.99 Å", "O2": "3 Zn at 1.97 Å and 1 Co at 2.00 Å", "O3": "3 Zn (2 at 1.97 and 1 at 1.98 Å) and 1 Co at 1.99 Å"}, "shortest_distances_of_other_pairs_Å": {"Zn–Zn": 3.21, "Zn–Co": 3.21}, "lowest_mixture_of_other_formulas": [{"formula": "ZnO", "space_group": "P6_3mc", "share_of_atoms": 0.75, "formation_energy_eV_per_atom": -1.71, "structure_is_from": "the Materials Project"}, {"formula": "CoO", "space_group": "P6_3mc", "share_of_atoms": 0.25, "formation_energy_eV_per_atom": -1.233, "structure_is_from": "the Materials Project"}], "energy_above_that_mixture_meV_per_atom": 5}, "structure": {"cell": {"a": 6.484, "b": 5.616, "c": 5.215}, "sites": [["Zn", "2a", 0, 0.1677, 0], ["Zn", "4b", 0.2501, 0.3337, 0.4998], ["Co", "2a", 0, 0.8337, 0.4998], ["O", "2a", 0, 0.169, 0.3793], ["O", "2a", 0, 0.834, 0.8829], ["O", "4b", 0.2513, 0.6658, 0.379]], "relaxed_in": "r²SCAN+U (U = 2.3 eV on Co)", "before_relaxation": {"source": "a calculated one from the Alexandria database", "space_group": "Pmn2_1", "cell": {"a": 6.574, "b": 5.693, "c": 5.299}, "sites": [["Zn", "2a", 0, 0.1672, 0], ["Zn", "4b", 0.25, 0.3331, 0.4999], ["Co", "2a", 0, 0.8332, 0.4995], ["O", "2a", 0, 0.1662, 0.3796], ["O", "2a", 0, 0.8337, 0.8794], ["O", "4b", 0.2498, 0.6665, 0.3795]]}}, "notes_on_the_results": {"notes": ["Through its 4 O, each Zn shares corners with 8 Zn (Zn–O–Zn 109 to 111°) and 4 Co. Through its 4 O, Co shares corners with 12 Zn.", "The CoO in the mixture lies 4 meV per atom below its usual form, which is in space group Fm-3m (COD 1533087).", "Occupations of the d shells' natural orbitals, out of 1 for each spin, with U = 2.3 eV on Co: Co, majority 1.00 × 2, 0.99 × 3 and minority 1.00 × 2, 0.10 × 3.", "The electrons with a U may settle in several states, and this is the lowest that a search found in this cell."]}, "run_times": {"relaxation_and_ground_state": ["The learned potential PET-OMat, first guess at the structure, which DFT may not use (16 atoms): 15 s on 4 vCPUs (AMD EPYC).", "r²SCAN+U single point, 13 runs: from 10 s (16 atoms, 48 k-points, light settings) to 26 s (32 atoms, 24 k-points, spin-polarised, light settings) on 4 vCPUs (AMD EPYC), summing to 4.1 min.", "r²SCAN+U single point, 9 runs (spin-polarised): from 12 s (32 atoms, 3×3×3 k-mesh, light settings) to 42 s (32 atoms, 120 k-points) on 16 vCPUs (AMD EPYC), summing to 2.6 min.", "r²SCAN+U search for the lowest filling of the orbitals, 2 runs (spin-polarised, light settings): 27 s (32 atoms, 8 k-points) and 60 s (16 atoms, 3×3×3 k-mesh) on 4 vCPUs (AMD EPYC).", "r²SCAN+U relaxation (16 atoms, 96 k-points, spin-polarised, 5 steps): 18 s on 16 vCPUs (AMD EPYC).", "r²SCAN+U single point with band energies, 2 runs (32 atoms, 120 k-points, spin-polarised): 54 s (bands at 10 k-points) and 63 s (bands at 47 k-points) on 16 vCPUs (AMD EPYC).", "Together these used 1.7 vCPU-hours."]}}